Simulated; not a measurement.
{"formula": "Sc2Co3Pt", "space_group": "P6_3/mmc", "property": "optical response and colour of a metal", "method": {"name": "r²SCAN", "program": "dft", "known_error": "In our tests on 21 metals, its reflectance near 633 nm missed the measured one by 4 percentage points in the median, but by 19 to 28 in copper, TiN and AuAl₂, and in an earlier test by 38 in VN."}, "notes": ["The spectrum is that of independent particles, without local fields or spin–orbit coupling. The free electrons' damping isn't calculated, but taken as 0.1 eV. The transitions between bands are smeared by 0.1 eV, and their lifetimes, which would smooth peaks and dips, are left out.", "A reflectance is a flat surface's at normal incidence, and the colour is that of its mirror reflection in daylight. They and ε are means over polarisations. The film is free-standing and has that mean ε, and the sunlight is AM1.5G. The sphere is far smaller than the wavelength, and a value for a range is a mean over photon energy.", "These are the figures of the magnetic order that is given, and can change much with that order. The plasma energy and colour can be far off if the moments are false.", "The lowest plasmon is taken as the first energy at which ε₁ rises through zero with an ε₂ under 2, or under 5 if that zero is sharp. The strongest peak of energy loss can lie far higher. Over 8 eV ε₁ often grazes zero, so the plasmon can be many eV wide, and another zero could have counted. Its energy hasn't been tested against measurement.", "The remaining notes are on the crystal's structure and ground state.", "r²SCAN puts the magnetic metals Cr, Fe and Co too low in energy beside many of their compounds, so one that has been made can seem unstable, most of all where that element is among its competing phases.", "r²SCAN can give a metal moments that are too large, or that the real one lacks, and can choose the wrong order."], "values": {"unscreened_plasma_energy_of_free_electrons_eV": 3.28, "least_unscreened_plasma_energy_over_polarisations_eV": 3.12, "polarisation_of_plasmon_and_onset": "along c", "lowest_plasmon_eV": 9.32, "interband_onset_eV": null, "reflectance_percent": {"450 nm": 56, "550 nm": 56, "633 nm": 60, "650 nm": 60}, "permittivity_at_633_nm": {"ε1": -3.2, "ε2": 25}, "interband_ε2": {"0.5 eV": 80, "0.75 eV": 54, "1 eV": 45, "1.25 eV": 31, "1.5 eV": 28, "2 eV": 24, "3 eV": 15, "5 eV": 7.9}, "plasmonic_quality_−ε1/ε2_at_633_nm": 0.13, "colour_CIELAB": {"L*": 80, "a*": 3, "b*": 1, "C*": 3}, "sunlight_absorbed_by_an_opaque_piece_percent": 40, "daylight_through_a_10_nm_film_percent": 21, "width_of_hyperbolic_range_eV": 0.0, "absorption_of_a_small_sphere_in_water_um2_per_um3": {"400 to 700 nm": 14, "700 to 1350 nm": 4.4}, "mean_interband_ε2_from_800_to_2500_nm": 45}, "structure": {"cell": {"a": 4.816, "c": 8.771}, "sites": [["Sc", "4f", "1/3", "2/3", 0.0767], ["Co", "6h", 0.8299, 0.6598, 0.25], ["Pt", "2a", 0, 0, 0]], "relaxed_in": "r²SCAN", "starting_structure": "a calculated one from the Alexandria database"}, "ground_state": {"method": "r²SCAN", "program": "dft", "energy_above_hull_meV_per_atom": 18, "magnetic_order": "ferromagnetic"}, "notes_on_the_results": {"notes": ["The free electrons' plasma energy is 3.28 eV (3.1 across c and 3.6 along c). The plasmon is given for light polarised along c, where the crystal conducts best. That polarisation's ε₁ first rises through zero at 0.34 eV, but with an ε₂ of 149 that is too damped to count as a plasmon. The lowest zero that is sharp, or has little loss, is the plasmon at 9.32 eV.", "For light polarised along c, the ε₂ of the transitions between bands is already over 1 at 0.3 eV, the lowest energy that is looked at, so no onset is given. A clear window, in which it stays under 1 just above the plasmon, is looked for only where the plasmon lies under 5 eV.", "At 633 nm, depending on the polarisation, it reflects 59% across c and 62% along c, a contrast of 3 points.", "The absorption of a small sphere of it in water has no strong, clear peak between 0.5 and 5 eV, but rises to 61 μm² per μm³ by 5 eV. The sphere's plasmon needs ε₁ near −3.5 and a small ε₂.", "From 1.30 eV to 1.91 eV, ε₁ is negative for one polarisation and positive for another, and that is the widest of several such stretches. But to count as hyperbolic it has to be larger in size than ε₂ in both, and no such range is 0.05 eV wide. Within that stretch it comes nearest at 1.59 eV, where ε is 5.8 + 28i across c and −6.4 + 30i along c."]}, "run_times": {"this_property": ["r²SCAN single point with independent-particle optics (12 atoms, 600 k-points, 211 bands, k·p interpolation between the k-points, spin-polarised): 2.8 min on 16 vCPUs (Intel Xeon)."]}}